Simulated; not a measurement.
{"formula": "Ba5Ta4O15", "space_group": "P-3m1", "property": "an insulator's quasiparticle gap, as photoemission measures it", "method": {"name": "G₀W₀, starting from the crystal as relaxed in r²SCAN", "program": "dft", "settings": {"start": "r²SCAN"}, "as_run": ["G₀W₀ from r²SCAN, by the DFT code, on the structure that r²SCAN relaxed in the DFT code, with the screening's full dependence on frequency and without spin–orbit coupling or phonons."], "by_quantity": ["band gap, least direct gap: G₀W₀ from r²SCAN"], "in_general": "One step of many-body perturbation theory corrects a starting functional's band edges for screened exchange and correlation. Excitons, phonons and spin–orbit coupling, which usually lower absorption edges, are left out. Started from r²SCAN it averaged 0.1 eV above 24 simple solids' measured gaps, and started from HSE06 0.3, scattering by 0.2. From r²SCAN, shallow filled d levels left gaps too narrow, by 1.4 eV in CuCl and 0.5 in ZnO, probably partly because our basis is incomplete. The DFT code calculates the quasiparticle levels. Our own scripts extrapolate them in plane waves and k-points, interpolate the corrections onto the crystal's denser bands, and for heavy atoms may estimate spin–orbit coupling from its effect in r²SCAN."}, "notes": ["G₀W₀ from r²SCAN, by the DFT code, on the structure that r²SCAN relaxed in the DFT code, with the screening's full dependence on frequency and without spin–orbit coupling or phonons."], "values": {"band_gap_by_G₀W₀_from_r²SCAN_in_eV": 5.09, "least_direct_gap_by_G₀W₀_from_r²SCAN_in_eV": 5.12, "excess_of_the_least_direct_gap_over_the_band_gap_by_G₀W₀_from_r²SCAN_in_eV": 0.03}, "structure": {"cell": {"a": 5.8, "c": 11.85}, "sites": [["Ba", "1a", 0, 0, 0], ["Ba", "2d", "1/3", "2/3", 0.2114], ["Ba", "2d", "1/3", "2/3", 0.5681], ["Ta", "2c", 0, 0, 0.3137], ["Ta", "2d", "1/3", "2/3", 0.8962], ["O", "3e", 0.5, 0, 0], ["O", "6i", 0.1633, 0.8367, 0.3859], ["O", "6i", 0.1689, 0.8311, 0.8093]], "relaxed_in": "r²SCAN", "starting_structure": "a measured one from the Crystallography Open Database"}, "notes_on_the_results": {"notes": ["Band gap by G₀W₀: 5.09 eV, indirect, from A to Γ. At their nearest, the two edges' k-points lie 0.27 Å⁻¹ apart. The least direct gap is 5.12 eV, at A. Other k-points, in another valley or along a flat band, lie so near an edge in energy that whether the gap is direct is too close to tell. Taken at face value, the conduction band is 0.03 eV higher at A than at Γ.", "In r²SCAN, G₀W₀'s two edge states lie 3.62 eV apart. With bare exact exchange in place of r²SCAN's exchange and correlation they would lie 13.5 eV apart, so screening takes back 8.4 eV. The quasiparticles' weights Z are 0.76 at the top and 0.81 at the bottom.", "Convergence: 18 k-points, with the screening and the empty bands cut off at 100 eV, give an unconverged 4.77 eV. Extrapolating the mesh, from 9 and 18 points, changes that by 0.00 eV. Extrapolating the basis, by runs with harder PAW files and cutoffs of up to 260 eV on a coarser mesh, and by a remainder that is fitted to higher cutoffs in small cells, changes it by +0.31 eV. The numerical error is about ±0.07 eV, mostly from the basis.", "Spin–orbit coupling narrows r²SCAN's gap by 0.11 eV, and with its effect on each edge G₀W₀ would give about 4.98 eV."], "on_the_method": {"caveats": ["The numerical error is about ±0.07 eV, mostly from the basis."], "uncertainty_of_the_calculation": {"band gap": "0.07 eV"}}}, "run_times": {"this_calculation": ["G₀W₀@r²SCAN quasiparticle energies with their ground state, 3 runs (24 atoms): from 42 s (4 k-points, 880 bands, 100 eV screening cutoff) to 66 s (4 k-points, 967 bands, 105 eV screening cutoff) on 4 vCPUs (Intel Xeon), summing to 2.8 min.", "G₀W₀@r²SCAN quasiparticle energies with their ground state, 2 runs (24 atoms): 26 s (18 k-points, 880 bands, 100 eV screening cutoff) and 33 s (4 k-points, 1,785 bands, 165 eV screening cutoff) on 16 vCPUs (AMD EPYC).", "G₀W₀@r²SCAN quasiparticle energies with their ground state (24 atoms, 4 k-points, 3,410 bands, 260 eV screening cutoff): 76 s on 60 vCPUs (AMD EPYC).", "r²SCAN single point with band energies (24 atoms, 36 k-points, bands at 5 k-points): 8 s on 4 vCPUs (AMD EPYC).", "r²SCAN+SOC single point with band energies (24 atoms, 36 k-points, with a search for the band edges over many further k-points): 33 s on 16 vCPUs (AMD EPYC).", "Together these used 1.9 vCPU-hours."]}}